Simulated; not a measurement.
{"formula": "YVO4", "space_group": "I4_1/amd", "property": "a calculation that gave no result", "of": "the paramagnet's gap, local moments and mass enhancement, from its d electrons' repulsion", "method": {"name": "DFT+DMFT, starting from the crystal as relaxed in r²SCAN", "program": "Quantum ESPRESSO 7.5", "settings": {"double_counting": "following", "bands": "pbesol", "kelvin": 600, "anion_u": true}, "in_general": "Dynamical mean-field theory solves open d shells' density–density repulsion by quantum Monte Carlo, without magnetic order, spin–orbit coupling or correlations between atoms. It starts from DFT, with a fixed U lowering anions' p levels. U is from linear response (±0.5 eV), and J 70% of the atom's. Gaps are mostly within 1 eV of measurement (Fe₂O₃'s is nearly doubled), γ within about threefold. Some Mott insulators stay metallic. This calculation starts from PBEsol's bands. In our tests its gaps on r²SCAN's and PBEsol's bands differed by up to about 0.8 eV, either way. On r²SCAN's its γ was lower in 9 of 10 metals, typically by 15%, and so further below measurement in 8. On r²SCAN's bands over a third of the high-spin oxides of Mn, Fe and Co didn't settle, and so got no values. On PBEsol's, the fluoride MnF₂'s gap is 2 to 4 eV too narrow. Quantum ESPRESSO gives the bands and U. TRIQS gives the orbitals and lattice sums, and w2dynamics the Monte Carlo, which TRIQS repeats. Our own scripts run the loop, fit the self-energy, and derive gaps, masses and γ."}, "notes": ["Its times may leave out other runs that it had begun."], "structure": {"origin_choice": 2, "cell": {"a": 7.129, "c": 6.284}, "sites": [["Y", "4a", 0, 0.75, 0.125], ["V", "4b", 0, 0.25, 0.375], ["O", "16h", 0, 0.066, 0.2014]], "relaxed_in": "r²SCAN", "starting_structure": "a measured one from the Crystallography Open Database"}, "notes_on_the_results": {"notes": ["In PBEsol without spin, the d shell of V has under 0.25 states in the nearest 1.5 eV of the filled bands or of the empty ones. That is this method's cut-off, so it finds no open shell to correlate."]}, "run_times": {"this_calculation": ["Quantum ESPRESSO, PBEsol ground state with its orbital projections (12 atoms): 19 s on 16 vCPUs (AMD EPYC)."]}}